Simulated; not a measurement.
{"formula": "ZrSiO4", "space_group": "I4_1/amd", "property": "a dopant's or impurity's charge states, levels and formation energy", "of": {"defect": "interstitial Cl"}, "series": ["Guests between the atoms in ZrSiO4 (I4_1/amd)", "Cl between the atoms in different crystals"], "results": {"r²SCAN": {"method": {"name": "r²SCAN supercell at one k-point, searched from several starting structures in PBEsol, corrected for its size, and set against HSE06's band edges, with the energies of the states that are stable or nearly so from a larger supercell of 252 atoms", "program": "VASP 6.6.1 for the supercells and the alignment of the band edges, and our DFT code for the host's permittivities, gap in HSE06 and competing phases, with our own scripts for the search, the relaxations and the size correction", "known_error": "As it's run here, against 10 measured levels of interstitials (all in Si or Ge), this method was 0.08 eV off on average, or 7% of the gap (18% at worst), where guessing mid-gap is 27% off. Any that it didn't find in the gap (2) count as at its edge. That passed our mark. The tests of the method as it's run here weren't blind: the calculation, and our rules for which values count, were refined after results on those cases had been seen, though nothing was fitted to them. Formation energies were checked only for 8 interstitial 3d metals in Si, and were 0.43 eV (16%) from measured ones on average, and mostly too low.", "formation_energies": "They are VASP's, all lowered by 0.03 eV, which is our DFT code's difference from it on single points at a charge of −1, each with its own elements. That is because VASP's PAW files here are lighter."}, "values": {"host_band_gap_in_HSE06_eV": 6.45, "stable_charges": [4, 3, 1, -1], "further_charges_may_be_stable": true, "transition_levels": [{"charges": "+4/+3", "above_valence_band_eV": 0.55, "below_conduction_band_eV": 5.9}, {"charges": "+3/+1", "above_valence_band_eV": 1.55, "below_conduction_band_eV": 4.9}, {"charges": "+1/-1", "above_valence_band_eV": 2.46, "below_conduction_band_eV": 3.99}], "formation_energy_with_fermi_level_at_valence_band_top_eV": {"+5": 1.07, "+4": 0.95, "+3": 1.5, "+2": 3.24, "+1": 4.61, "0": 7.19, "-1": 9.52}, "formation_energy_with_fermi_level_in_mid_gap_eV": 6.3, "growth_for_these_energies": {"favours_the_defect": "most", "chemical_potentials_from_elements_at_0_K_eV": {"Cl": -1.2}, "in_equilibrium_with": ["Cl₂ gas at 1000 K and 1 bar"]}, "unpaired_electrons": {"+4": 1, "+3": 0, "+1": 0, "-1": 0}, "capture_of_a_carrier": {"charge_before": 0, "captures": "electron", "zero_phonon_line_eV": 4.12, "relaxation_energy_eV": 1.97, "mean_phonon_energy_meV": null, "huang_rhys_factor": null, "classical_barrier_to_nonradiative_capture_eV": null, "emission_peak_if_radiative_eV": 2.14, "emission_width_at_300_K_eV": null}}, "bader_charges": {"method": "Bader's partition of r²SCAN's density in our DFT code, on VASP's structures and spins, in units of e. They are usually much smaller than formal charges.", "by_the_cell's_charge": {"+4": {"guest": 1.45, "nearest_neighbours": [{"element": "O", "count": 2, "mean_charge": -0.86, "in_the_perfect_crystal": -1.52}]}, "+3": {"guest": 0.95, "nearest_neighbours": [{"element": "O", "count": 2, "mean_charge": -0.87, "in_the_perfect_crystal": -1.52}]}, "+1": {"guest": 0.05, "nearest_neighbours": [{"element": "O", "count": 2, "mean_charge": -1.24, "in_the_perfect_crystal": -1.52}]}, "−1": {"guest": -0.69, "nearest_neighbours": [{"element": "Zr", "count": 2, "mean_charge": 2.72, "in_the_perfect_crystal": 2.77}, {"element": "Si", "count": 1, "mean_charge": 3.3, "in_the_perfect_crystal": 3.32}, {"element": "O", "count": 6, "mean_charge": -1.52, "in_the_perfect_crystal": -1.52}]}, "−2": {"guest": -0.85, "nearest_neighbours": [{"element": "Zr", "count": 3, "mean_charge": 2.6, "in_the_perfect_crystal": 2.77}, {"element": "Si", "count": 1, "mean_charge": 3.27, "in_the_perfect_crystal": 3.32}, {"element": "O", "count": 4, "mean_charge": -1.5, "in_the_perfect_crystal": -1.52}]}}}, "second_code": {"method": "Our DFT code repeated the stable states in r²SCAN as single points on VASP's structures and spins, with its own PAW files and its own energies of the elements. It then searched each for a lower electronic state, with the spin free and the atoms held. The structures, the band edges, any change in a larger supercell and any hydrogen-like estimate are taken from the first calculation, so those aren't checked.", "levels_above_valence_band": {"(+4/+3)": {"VASP_eV": 0.55, "dft_eV": 0.58, "difference_as_percent_of_the_gap": 0.5}, "(+3/+1)": {"VASP_eV": 1.55, "dft_eV": 1.57, "difference_as_percent_of_the_gap": 0.3}, "(+1/−1)": {"VASP_eV": 2.46, "dft_eV": 2.46, "difference_as_percent_of_the_gap": 0.1}}, "formation_energy_from_the_elements_in_mid_gap": {"VASP_eV": 5.13, "dft_eV": 5.1, "difference_as_percent": -0.7}, "search_by_charge": {"+4": "It found no state more than 0.05 eV lower.", "+3": "It found no state more than 0.05 eV lower.", "+1": "It found no state more than 0.05 eV lower.", "−1": "It found no state more than 0.05 eV lower.", "−2": "It found no state more than 0.05 eV lower."}}, "g0w0": {"method": "Our DFT code ran G₀W₀ from r²SCAN, without spin–orbit coupling, on the host's own cell, with a k-mesh of 3×3×3, and on the defect's closed shells, with the supercell's 96 sites and one k-point. A closed shell's quasiparticle gives the level with the atoms held, and our own code corrects that for the cell's size, taking its charge as a point. VASP's energy of the relaxation that follows is added where an electron leaves, and subtracted where one arrives. A level that takes several electrons at once is the mean of its steps. These levels weren't converged in the cell's size or checked against measurements, and a d or f level can depend strongly on the functional from which G₀W₀ starts.", "host's_gap_eV": 7.19, "levels": {"(+4/+3)": {"r²SCAN's_level_as_percent_of_HSE06's_gap": 9, "G₀W₀'s_level_above_its_valence_band_eV": 0.42, "as_percent_of_its_gap": 6, "steps": [{"from_charge": 3, "to_charge": 4, "G₀W₀'s_level_with_the_atoms_held_eV": -0.28, "r²SCAN's_relaxation_energy_in_the_first_supercell_eV": 0.68, "change_in_a_larger_supercell_eV": 0.02}]}, "(+3/+1)": {"r²SCAN's_level_as_percent_of_HSE06's_gap": 24, "G₀W₀'s_level_above_its_valence_band_eV": 1.6, "as_percent_of_its_gap": 22, "steps": [{"from_charge": 3, "to_charge": 2, "G₀W₀'s_level_with_the_atoms_held_eV": 4.77, "r²SCAN's_relaxation_energy_in_the_first_supercell_eV": 2.64, "change_in_a_larger_supercell_eV": -0.03}, {"from_charge": 1, "to_charge": 2, "G₀W₀'s_level_with_the_atoms_held_eV": -0.01, "r²SCAN's_relaxation_energy_in_the_first_supercell_eV": 1.25, "change_in_a_larger_supercell_eV": -0.13}]}}}}, "HSE06": {"method": {"name": "HSE06 supercell at one k-point, with the atoms relaxed from where r²SCAN left them after a search in PBEsol, and also from where the other hybrid did, and corrected for its size, with r²SCAN's changes of energy in a larger supercell of 252 atoms", "program": "Our DFT code, after the semilocal runs in VASP 6.6.1, with our own scripts for the search, the relaxations and the size correction", "known_error": "As it's run here, against 9 measured levels of interstitials (all in Si or Ge), this method was 0.13 eV off on average, or 12% of the gap (28% at worst), where guessing mid-gap is 26% off. Any that it didn't find in the gap (2) count as at its edge. That missed our pass mark, since it lacked over a fifth of the levels. It gave no value for 1 more. The tests of the method as it's run here weren't blind: the calculation, and our rules for which values count, were refined after results on those cases had been seen, though nothing was fitted to them."}, "values": {"host_band_gap_eV": 6.46, "stable_charges": [4, 3, 1, -1], "further_charges_may_be_stable": true, "transition_levels": [{"charges": "+4/+3", "above_valence_band_eV": 0.47, "below_conduction_band_eV": 5.98}, {"charges": "+3/+1", "above_valence_band_eV": 1.67, "below_conduction_band_eV": 4.79}, {"charges": "+1/-1", "above_valence_band_eV": 2.45, "below_conduction_band_eV": 4.01}]}}, "DD-RSH-CAM": {"method": {"name": "DD-RSH-CAM supercell at one k-point, with the atoms relaxed from where r²SCAN left them after a search in PBEsol, and also from where the other hybrid did, and corrected for its size, with r²SCAN's changes of energy in a larger supercell of 252 atoms", "program": "Our DFT code, after the semilocal runs in VASP 6.6.1, with our own scripts for the search, the relaxations and the size correction", "known_error": "As it's run here, against 9 measured levels of interstitials (all in Si or Ge), this method was 0.23 eV off on average, or 20% of the gap (54% at worst), and mostly too high, where guessing mid-gap is 26% off. Any that it didn't find in the gap (2) count as at its edge. That missed our pass mark, since it lacked over a fifth of the levels. It gave no value for 1 more. The tests of the method as it's run here weren't blind: the calculation, and our rules for which values count, were refined after results on those cases had been seen, though nothing was fitted to them."}, "values": {"host_band_gap_eV": 8.0, "stable_charges": [5, 4, 3, 1, -1], "further_charges_may_be_stable": true, "transition_levels": [{"charges": "+5/+4", "above_valence_band_eV": 1.1, "below_conduction_band_eV": 6.9}, {"charges": "+4/+3", "above_valence_band_eV": 1.42, "below_conduction_band_eV": 6.58}, {"charges": "+3/+1", "above_valence_band_eV": 2.73, "below_conduction_band_eV": 5.26}, {"charges": "+1/-1", "above_valence_band_eV": 3.42, "below_conduction_band_eV": 4.58}]}}}, "agreement": "The functionals r²SCAN, HSE06 and DD-RSH-CAM agree that this defect can turn positive (a donor level) or negative (an acceptor level), but not on its charges: in r²SCAN and HSE06 it is stable at a charge of +4, +3, +1 and −1; in DD-RSH-CAM at +5, +4, +3, +1 and −1. A level counts here however deep it is, and needn't dope the crystal. Further charges may be stable in each. Of the levels that can be compared, (+4/+3) differs most: r²SCAN, HSE06 and DD-RSH-CAM put it 9%, 7% and 18% of the way up their gaps, and differ by 11% of the gap. These results aren't independent: the hybrids start from r²SCAN's structures and spins, or from each other's, and try no other charge, and r²SCAN takes HSE06's band edges.", "formation_energy_from_the_elements_in_mid_gap": {"about": "The guest comes from its element at 0 K, and any atom that it replaces returns to its own, so no compound limits their chemical potentials. The Fermi level is in the middle of HSE06's gap, and each method has its own lowest charge there. The elements have r²SCAN's structures and magnetic orders in each method, but for weak moments and moves worth under 0.05 eV, and any change that r²SCAN found in a larger supercell is added in each. Unless it's noted otherwise, the r²SCAN and rev-vdW-DF2 values are VASP's, shifted by our DFT code's difference from it on single points in r²SCAN. The HSE06 value comes from the same code and supercells as its levels, with no dispersion forces. The rev-vdW-DF2 value comes from single points in VASP on r²SCAN's structures and spins, at each charge within 0.5 eV of the lowest in r²SCAN. HSE06's and rev-vdW-DF2's formation energies haven't been checked against measurements.", "r²SCAN": {"program": "VASP, shifted towards our DFT code", "charge": -1, "energy_eV": 5.1}, "HSE06": {"program": "our DFT code", "charge": -1, "energy_eV": 5.26, "by_charge_with_fermi_level_at_valence_band_top_eV": {"+4": -0.21, "+3": 0.26, "+1": 3.59, "−1": 8.49}}, "rev-vdW-DF2": {"program": "VASP, shifted towards our DFT code", "charge": -1, "energy_eV": 4.58}, "agreement": {"on_the_sign": "they agree", "spread_eV": 0.68, "spread_as_percent_of_the_mean_size": 14}}, "explaining_quantities": {"about": "These are for the first supercell, and the charges that came out stable, except those whose energy is only an estimate. Each functional relaxes from the last one's structure, and stops once it's predicted to gain under 8 meV more (16 in r²SCAN, after its first step), so distances may be a few hundredths of an Å off its own minimum, or still the last one's. One k-point can split bonds that should be equal, by as much as 6% for a soft centre in a narrow gap, and so a splitting of that size doesn't show a real distortion. A guest's move off its site may be false too. Orbitals are Kohn–Sham ones at the supercell's one k-point, which misses the band edges, and count from that functional's own valence-band top with no correction for the cell's charge, so they aren't transition levels. The nearest atoms needn't all be bonded.", "host_band_edges_on_r²SCAN's_structure_with_the_mean_potentials_aligned": {"r²SCAN": {"valence_band_top_eV": 0.0, "conduction_band_bottom_eV": 5.23}, "HSE06": {"valence_band_top_eV": -0.82, "conduction_band_bottom_eV": 5.63}}, "host_static_permittivity_in_r²SCAN_principal_values": [11.9, 12.6, 12.6], "r²SCAN": {"moments_and_shares": "within VASP's atomic spheres", "by_charge": {"+4": {"nearest_atoms_Å": {"O": [1.51, 1.51, 2.39, 2.48]}, "largest_move_of_a_host_atom_Å": 1.86, "the_cell's_moment_μB": 1, "moment_on_the_guest_μB": 0.28, "highest_filled_orbital": {"eV": -0.05, "percent_on_the_guest": 13}, "lowest_empty_orbital": {"eV": 0.84, "percent_on_the_guest": 34}}, "+3": {"nearest_atoms_Å": {"O": [1.59, 1.6, 2.44, 2.68]}, "largest_move_of_a_host_atom_Å": 1.85, "the_cell's_moment_μB": 0, "highest_filled_orbital": {"eV": 0.55, "percent_on_the_guest": 32}, "lowest_empty_orbital": {"eV": 3.37, "percent_on_the_guest": 36}}, "+1": {"nearest_atoms_Å": {"O": [1.85, 1.93, 2.56], "Si": [2.37]}, "largest_move_of_a_host_atom_Å": 0.44, "the_cell's_moment_μB": 0, "highest_filled_orbital": {"eV": 0.26, "percent_on_the_guest": 26}, "lowest_empty_orbital": {"eV": 3.96, "percent_on_the_guest": 37}}, "-1": {"nearest_atoms_Å": {"Si": [2.4], "Zr": [2.47, 2.58], "O": [2.55, 2.71, 2.75, 2.81, 2.83, 2.85, 3.0]}, "largest_move_of_a_host_atom_Å": 2.46, "the_cell's_moment_μB": 0, "highest_filled_orbital": {"eV": 0.28, "percent_on_the_guest": 1}, "lowest_empty_orbital": {"eV": 5.1, "percent_on_the_guest": 0}}, "-2": {"is_settled": false, "nearest_atoms_Å": {"Si": [2.17], "O": [2.43, 2.43, 2.46, 2.46], "Zr": [2.59]}, "largest_move_of_a_host_atom_Å": 0.6, "the_cell's_moment_μB": 1, "moment_on_the_guest_μB": -0.04, "highest_filled_orbital": {"eV": 4.59, "percent_on_the_guest": 0}, "lowest_empty_orbital": {"eV": 5.2, "percent_on_the_guest": 0}}}}, "HSE06": {"moments_and_shares": "Hirshfeld's and Voronoi's, in our DFT code", "by_charge": {"+4": {"nearest_atoms_Å": {"O": [1.49, 1.49, 2.37, 2.45]}, "largest_move_of_a_host_atom_Å": 1.87, "the_cell's_moment_μB": 1, "moment_on_the_guest_μB": 0.35, "highest_filled_orbital": {"eV": 0.04, "percent_on_the_guest": 20}, "lowest_empty_orbital": {"eV": 2.11, "percent_on_the_guest": 36}}, "+3": {"nearest_atoms_Å": {"O": [1.56, 1.57, 2.43, 2.67]}, "largest_move_of_a_host_atom_Å": 1.87, "the_cell's_moment_μB": 0, "highest_filled_orbital": {"eV": 0.74, "percent_on_the_guest": 33}, "lowest_empty_orbital": {"eV": 5.26, "percent_on_the_guest": 35}}, "+1": {"nearest_atoms_Å": {"O": [1.81, 1.91], "Si": [2.37, 2.54]}, "largest_move_of_a_host_atom_Å": 0.4, "the_cell's_moment_μB": 0, "highest_filled_orbital": {"eV": 0.35, "percent_on_the_guest": 28}, "lowest_empty_orbital": {"eV": 5.63, "percent_on_the_guest": 29}}, "-1": {"nearest_atoms_Å": {"Si": [2.43], "Zr": [2.46, 2.57], "O": [2.54, 2.69, 2.77, 2.82, 2.84, 2.87, 2.99, 3.02]}, "largest_move_of_a_host_atom_Å": 2.45, "the_cell's_moment_μB": 0, "highest_filled_orbital": {"eV": 0.33, "percent_on_the_guest": 2}, "lowest_empty_orbital": {"eV": 6.32, "percent_on_the_guest": 0}}, "-2": {"is_settled": false, "nearest_atoms_Å": {"Si": [2.18], "O": [2.42, 2.42, 2.44, 2.44], "Zr": [2.58]}, "largest_move_of_a_host_atom_Å": 0.58, "the_cell's_moment_μB": 1, "moment_on_the_guest_μB": 0.08, "highest_filled_orbital": {"eV": 5.26, "percent_on_the_guest": 11}, "lowest_empty_orbital": {"eV": 6.39, "percent_on_the_guest": 5}}}}, "DD-RSH-CAM": {"moments_and_shares": "Hirshfeld's and Voronoi's, in our DFT code", "by_charge": {"+5": {"nearest_atoms_Å": {"O": [1.43, 1.45, 1.6, 2.42]}, "largest_move_of_a_host_atom_Å": 1.85, "the_cell's_moment_μB": 0, "highest_filled_orbital": {"eV": -0.09, "percent_on_the_guest": 0}, "lowest_empty_orbital": {"eV": 6.5, "percent_on_the_guest": 39}}, "+4": {"nearest_atoms_Å": {"O": [1.46, 1.47, 2.38, 2.47]}, "largest_move_of_a_host_atom_Å": 1.88, "the_cell's_moment_μB": 1, "moment_on_the_guest_μB": 0.38, "highest_filled_orbital": {"eV": 0.06, "percent_on_the_guest": 20}, "lowest_empty_orbital": {"eV": 3.75, "percent_on_the_guest": 39}}, "+3": {"nearest_atoms_Å": {"O": [1.55, 1.56, 2.43, 2.67]}, "largest_move_of_a_host_atom_Å": 1.89, "the_cell's_moment_μB": 0, "highest_filled_orbital": {"eV": 0.87, "percent_on_the_guest": 36}, "lowest_empty_orbital": {"eV": 7.07, "percent_on_the_guest": 32}}, "+1": {"nearest_atoms_Å": {"O": [1.79, 1.92], "Si": [2.37, 2.55]}, "largest_move_of_a_host_atom_Å": 0.4, "the_cell's_moment_μB": 0, "highest_filled_orbital": {"eV": 0.43, "percent_on_the_guest": 31}, "lowest_empty_orbital": {"eV": 7.29, "percent_on_the_guest": 24}}, "-1": {"nearest_atoms_Å": {"Zr": [2.46, 2.57], "Si": [2.48], "O": [2.55, 2.71, 2.79, 2.82, 2.83, 2.88, 3.0, 3.03]}, "largest_move_of_a_host_atom_Å": 2.44, "the_cell's_moment_μB": 0, "highest_filled_orbital": {"eV": 0.38, "percent_on_the_guest": 3}, "lowest_empty_orbital": {"eV": 7.8, "percent_on_the_guest": 0}}, "-2": {"is_settled": false, "nearest_atoms_Å": {"Si": [2.19], "O": [2.41, 2.41, 2.42, 2.42], "Zr": [2.57, 2.73]}, "largest_move_of_a_host_atom_Å": 0.57, "the_cell's_moment_μB": 1, "moment_on_the_guest_μB": 0.07, "highest_filled_orbital": {"eV": 5.86, "percent_on_the_guest": 11}, "lowest_empty_orbital": {"eV": 7.92, "percent_on_the_guest": 5}}, "-3": {"is_settled": false, "nearest_atoms_Å": {"Si": [2.1], "O": [2.38, 2.42, 2.43, 2.48], "Zr": [2.61]}, "largest_move_of_a_host_atom_Å": 0.66, "the_cell's_moment_μB": 0, "highest_filled_orbital": {"eV": 6.05, "percent_on_the_guest": 9}, "lowest_empty_orbital": {"eV": 8.01, "percent_on_the_guest": 0}}}}}, "structure": {"host": {"relaxed_in": "r²SCAN", "relaxed_by": "our DFT code", "origin_choice": 2, "cell": {"a": 6.623, "c": 5.988}, "sites": [["Zr", "4a", 0, 0.75, 0.125], ["Si", "4b", 0, 0.25, 0.375], ["O", "16h", 0, 0.066, 0.1958]], "starting_structure": "a measured one from the Crystallography Open Database"}, "defect_in_r²SCAN": {"supercell_vectors_Å": [[6.623, -6.623, 5.988], [6.623, 6.623, 5.988], [-6.623, -6.623, 5.988]], "the_16_nearest_atoms_from_the_guest_by_charge_Å": {"+4": [["O", -0.24, 1.37, 0.59], ["O", 0.89, -0.1, -1.22], ["O", -0.21, -2.38, 0.17], ["O", -2.38, -0.13, -0.69], ["O", 0.99, -0.98, 2.25], ["O", 2.28, 1.3, 0.9], ["Si", 1.02, -2.29, 1.25], ["O", -2.24, -0.98, 1.64], ["Zr", -2.5, 1.13, 1.26], ["O", 1.24, 2.4, -1.43], ["Zr", 1.01, -2.39, -1.77], ["Si", -2.35, 1.12, -1.76], ["O", 2.21, -2.24, 0.14], ["O", -1.07, 1.12, -2.76], ["Zr", 1.05, 1.11, 2.83], ["O", -1.09, -2.22, -2.16]], "+3": [["O", -0.29, 1.32, 0.85], ["O", 1.02, -0.07, -1.24], ["O", -0.33, -2.4, 0.25], ["O", -2.62, -0.12, -0.59], ["O", 0.88, -1.0, 2.39], ["O", 2.21, 1.32, 0.99], ["Si", 0.9, -2.26, 1.34], ["O", 1.11, 2.43, -1.33], ["Zr", 0.91, -2.35, -1.7], ["O", 2.09, -2.22, 0.23], ["O", -2.35, -0.98, 1.74], ["Zr", -2.56, 1.12, 1.34], ["O", -1.19, 1.08, -2.67], ["Si", -2.47, 1.09, -1.66], ["Zr", 0.92, 1.11, 2.89], ["O", -1.19, -2.17, -2.08]], "+1": [["O", -1.84, 0.16, -0.07], ["O", 1.92, 0.08, 0.19], ["Si", -1.55, 1.51, 0.95], ["O", 0.75, 1.61, -1.84], ["O", -0.31, 1.53, 2.03], ["Si", 1.95, 1.49, -0.75], ["O", 0.69, -2.26, -1.07], ["O", -0.21, -2.25, 1.31], ["Zr", -1.46, -2.13, -0.64], ["O", -1.38, -0.76, -2.49], ["O", -1.44, 2.57, -0.25], ["Zr", -1.44, 1.38, -2.2], ["Zr", 1.91, -2.13, 0.84], ["O", 1.89, 2.54, 0.47], ["O", 1.82, -0.76, 2.69], ["Zr", 1.85, 1.38, 2.41]], "-1": [["Si", 2.12, -0.23, -1.1], ["Zr", -2.39, -0.06, 0.62], ["O", 2.51, 0.15, 0.43], ["Zr", 1.31, -0.03, 2.23], ["O", -0.82, -0.03, 2.58], ["O", 1.32, -1.32, -2.01], ["O", -2.21, 1.17, -1.28], ["O", -2.14, -1.29, -1.33], ["O", 1.71, 1.09, -2.0], ["O", 1.24, 2.06, 1.78], ["O", 1.3, -2.13, 1.72], ["O", -2.1, 2.01, 1.09], ["Si", -2.06, -0.04, -2.36], ["O", -2.07, -2.11, 1.05], ["O", 0.07, 3.15, -0.45], ["O", 0.06, -3.35, -0.42]], "-2, not settled": [["Si", 1.53, 1.53, 0.0], ["O", 0.44, 2.05, -1.22], ["O", 2.05, 0.44, 1.22], ["O", -2.38, 0.28, 0.52], ["O", 0.28, -2.39, -0.51], ["Zr", -1.83, -1.83, 0.0], ["Zr", -1.76, 1.5, -1.45], ["Zr", 1.5, -1.76, 1.46], ["O", -1.87, -0.61, -1.93], ["O", -0.61, -1.86, 1.94], ["Si", 1.46, -1.91, -1.51], ["Si", -1.91, 1.46, 1.51], ["O", 1.4, -0.63, -2.53], ["O", -0.62, 1.4, 2.54], ["O", -1.78, 2.7, 0.45], ["O", 2.7, -1.78, -0.45]]}}}, "notes": {"on all the methods": ["Charges from +5 to −3 were calculated, in a supercell of 96 atoms whose images lie 11.1 Å apart. There, at one mean-value k-point, away from Γ, VASP relaxed 149 defect structures with PBEsol, and then, with r²SCAN, the best at each charge that the defect held. A relaxation stops, often at its first step in the second functional, once it is predicted to gain under 4 meV more in the first or 8 meV in the second (16 after its first step), and that gain is counted. One that runs out of steps may have up to 50 meV left. The size correction (after Kumagai and Oba) uses a static permittivity of 11.9 to 12.6 by axis. Of the structures in PBEsol, 72 began from random places, at charges of +5, +4, +2, +1, 0, −1, −2 and −3, and 18 of these came to no usable end. Where PBEsol left other forms near the best there, the lowest few were relaxed in r²SCAN too. Last, 17 in PBEsol began from the best structure of a nearby charge, which led to a lower state at a charge of +3 and +2. That stage, with its finds carried to nearby charges, lowered the first supercell's own state by 1.61 eV at +3, 0.72 eV at +2, 0.09 eV at 0 and 0.66 eV at −1. Since the first supercell's size can decide between close structures, one more of them, at a charge of +1, was relaxed in r²SCAN in a larger one too. No clearly lower state came of that.", "Only its likeliest places and some random ones were calculated, so a lower one may have been missed.", "A guest that takes a host atom's site, and leaves that atom between the others, can count as this defect too, but the search often misses such forms. The values aren't compared with those of the two as separate defects, which may cost less.", "At a charge of −1 it has in effect taken one O's site in the first supercell, so the atom without a site is the host's.", "Only the nearest neighbours are listed, so longer bonds may be left out.", "Every value leaves out spin–orbit coupling, which in r²SCAN hardly changes the host's gap.", "The host was relaxed with its symmetry kept. On a coarser k-mesh that both codes took, VASP's gap with the supercell's PAW files differs from our DFT code's in HSE06 by +0.007 eV (+0.1%), and in DD-RSH-CAM by +0.024 eV (+0.3%).", "DD-RSH-CAM's share of exact exchange comes from the electronic permittivity in r²SCAN, and wasn't made self-consistent. Fitted to the screening in the random-phase approximation on r²SCAN's bands, its inverse range is 1.47 Å⁻¹.", "The search can still miss a lower structure. In 91 settled defects of a random sample, twelve further random starting structures at each charge that they held lowered the least energy at some Fermi level by over 0.1 eV in 11, in r²SCAN's first supercell. The median of those falls was 0.4 eV (17% of the gap), and the largest 1.9 eV. Counting unstable charges too, 27 of 424 states fell by over 0.1 eV. This record's values include no such further random structures.", "At a charge of 0, the search's last stage replaced its earlier state, for a gain of under 0.5 eV. That earlier state could still be the lower in a larger supercell or a hybrid.", "To scale any error here, 0.1 eV is 1.6% of this crystal's gap in HSE06. The tests and other runs of ours that the methods' notes cite mostly used earlier builds of the programs."], "on r²SCAN": ["Aligned by the mean electrostatic potential, HSE06's valence-band top lies 0.82 eV below r²SCAN's, and its conduction-band bottom 0.40 eV above r²SCAN's, whose gap is 5.23 eV with the supercell's settings. Unless it is said below, a deep level stays put while those edges move, so its depth changes by that edge's shift.", "With r²SCAN, VASP also relaxed the states that are stable or nearly so in a larger supercell, of 252 atoms whose images lie 14.5 Å apart, and corrected them likewise. That changed their energies by +0.15 eV at +5, +0.09 eV at +4, +0.11 eV at +3, +0.08 eV at +2, −0.05 eV at +1, −0.08 eV at 0, +0.35 eV at −1, −0.05 eV at −2 and −0.02 eV at −3. The results include those changes, while the structures are the first cell's. Any other charge takes the change of the nearest one that was repeated. Counting from the valence-band top, the first cell alone gave (+4/+3) at 0.53 eV; (+3/+1) at 1.63 eV; (+1/−1) at 2.26 eV. Not all of that is settled. A still larger cell might move (+1/−1), (−1/−2) and the formation energy by up to as much again, either way.", "The level (+3/+1) takes more than one electron at once (negative U), and there the charge +2 lies 0.18 eV higher. The level (+1/−1) takes more than one electron at once (negative U), and there the charge 0 lies 0.12 eV higher.", "At a charge of −1, it has 1 Si at 2.40 Å, 2 Zr at 2.47 to 2.58 Å and 6 O at 2.55 to 2.85 Å, and 2 O atoms have moved 2.1 to 2.5 Å away from it. At a charge of −2, with one unpaired electron and 81% of the atoms' spin on three Zr, it has 1 Si at 2.17 Å, 4 O at 2.43 to 2.46 Å and 3 Zr at 2.59 to 2.74 Å. At a charge of +1, it has 2 O at 1.85 to 1.93 Å. At a charge of +3, it has 2 O at 1.60 Å, and one Si atom has moved 1.8 Å away from it. At a charge of +4, with one unpaired electron and 83% of the atoms' spin on one Cl and three O, it has 2 O at 1.51 Å, and one Si atom has moved 1.9 Å away from it.", "From its element at 0 K, whatever else that would form, it costs 1.20 eV less.", "At a charge of 0 the defect can capture an electron from the conduction-band bottom, which frees 4.12 eV. The atoms then rearrange, by 17.7 amu^½ Å in mass-weighted distance, and give 1.97 eV to phonons, so the emission peaks at 2.14 eV. That relaxation includes its change of −0.47 eV from the first supercell to the larger one in r²SCAN, since that cell changed the two charges' energies unequally. Of the first supercell's 2.44 eV, 0.42 eV is the correction for the cell's size, mostly for the ions' polarisation beyond it. The motion and its forces are only those within the cell. An atom moves by 1.5 Å or more, even to the nearest copy of the final structure. Any error in HSE06's gap passes into these energies. So this capture's relaxation probably includes a step from one well to another, which one pair of parabolas doesn't describe, and no phonon energy, Huang–Rhys factor, barrier or width is given. This capture is at the level (0/−1), 2.33 eV above the valence-band top and 4.12 eV below the conduction-band bottom. That isn't among the levels above, since the state at a charge of 0 misses being stable by 0.12 eV where it comes nearest. In that state, with one unpaired electron and 82% of the atoms' spin on one O and one Cl, it has 4 O at 2.11 to 2.54 Å, 1 Si at 2.35 Å and 2 Zr at 2.51 to 2.55 Å, and one O atom has moved 0.9 Å away from it. The electron is taken from its band's edge, though by this method it first traps itself in this crystal, by 0.57 eV, which would lower the zero-phonon line by as much. In our tests of an earlier version of this method in GaN, emission peaks were 0.15 to 0.9 eV too low, or 4 to 26% of its gap.", "At a charge of −2 the last electron lies on the host, is repelled by the defect, and is bound by less than the conduction-band bottom moves from r²SCAN to HSE06, so that charge isn't counted. Whether a charge more negative than −1 is stable isn't known, since that turns on an energy that this method can't give.", "These numbers aren't settled, and are only for information. With the Fermi level at the valence-band top, the formation energy came out at 15.65 eV at a charge of −2 and 22.25 eV at −3. Counted from the valence-band top, the runs put the level (−1/−2) at 6.13 eV.", "Cl₂ is taken as no richer than at 1000 K and 1 bar, and all else is at 0 K.", "At a charge of +5, where it isn't stable, the last carriers may be the band's own, which only so small a cell holds near the defect. The size correction reaches 4.2 eV in the first supercell, so the energy at a charge of +5, +4 and +3 is less sure. The level (+4/+3) lies inside r²SCAN's own valence band, and would leave the gap if it moved with that edge to HSE06's. HSE06 often makes so wide a gap too narrow, by a few tenths of an eV or, in the widest, by over 2 eV, so levels may lie further from one edge or both than is given, and one just inside the true gap may be missed. The edges' error also passes into the formation energies of charged states, and of those with a shallow or localised carrier.", "The chemical potentials rest on energies at 0 K in r²SCAN, by our DFT code, of the elements, the host and any competing phases, each relaxed within its symmetry and searched for lower magnetic states in small cells. Those phases were picked from lists of known and predicted crystals by earlier calculations and learned potentials' estimates, so one may have been missed. Unmeasured cells that seem to be only the host with a little of the guest weren't counted."], "on HSE06": ["Our DFT code then relaxed the perfect cell and eleven of the defect's structures in HSE06, on the same lattice. The perfect cell's atoms moved by up to 0.01 Å, which gained 0.01 eV, and the defect's structures were given the same moves beforehand. The valence-band top and the gap of 6.46 eV are HSE06's by our DFT code for the crystal's own cell, whose atoms were relaxed likewise, but on a k-mesh and with its symmetry kept. That widened the gap by 0.01 eV.", "A charge of −2 isn't counted, since in r²SCAN the last carrier at −2 lies on the host, and is repelled by the defect.", "At each structure's end our DFT code searched for a lower electronic state, with the net spin free. The atoms were held in that search, so it can miss a state that is lower only once they have moved. For the states that count it found none more than 0.03 eV lower.", "At a charge of +5 the defect was also relaxed from the structure and spin that it has in DD-RSH-CAM, which gave the state that counts, whose gain on relaxing is from there. At a charge of −3 the defect was also relaxed from the structure and spin that it has in DD-RSH-CAM, which gave no clearly lower state that it holds tightly.", "With r²SCAN, VASP also relaxed the states that are stable or nearly so in a larger supercell, of 252 atoms whose images lie 14.5 Å apart, and corrected them likewise. That changed their energies by +0.15 eV at +5, +0.09 eV at +4, +0.11 eV at +3, +0.08 eV at +2, −0.05 eV at +1, −0.08 eV at 0, +0.35 eV at −1, −0.05 eV at −2 and −0.02 eV at −3. HSE06 wasn't run in that cell, and its energies at those charges are given the same changes. A still larger cell might move a level by up to as much again, either way. Any other charge takes the change of the nearest one that was repeated.", "As the Fermi level rises through the gap, the defect's charge seems to go from +4 to +3, then +1, then −1, then −2. (+4/+3) lies 0.47 eV above the valence-band top and 5.98 eV below the conduction-band bottom. (+3/+1) lies 1.67 eV above the valence-band top and 4.79 eV below the conduction-band bottom. It takes more than one electron at once (negative U), and there the charge +2 lies 0.21 eV higher. (+1/−1) lies 2.45 eV above the valence-band top and 4.01 eV below the conduction-band bottom. It takes more than one electron at once (negative U), and there the charge 0 lies 0.20 eV higher. (−1/−2) isn't settled, and came out 6.32 eV above the valence-band top and 0.14 eV below the conduction-band bottom.", "Counting from the valence-band top, the study from r²SCAN's energies, in HSE06's gap of 6.45 eV on r²SCAN's structure, has (+4/+3) at 0.55 eV; (+3/+1) at 1.55 eV; (+1/−1) at 2.46 eV; (−1/−2) at 6.13 eV. Not all of that study's levels are settled.", "At a charge of −1, it has 1 Si at 2.43 Å, 2 Zr at 2.46 to 2.57 Å and 6 O at 2.54 to 2.87 Å, and 2 O atoms have moved 2.1 to 2.4 Å away from it. At a charge of −2, with one unpaired electron and 70% of the atoms' spin on three Zr, it has 1 Si at 2.18 Å, 4 O at 2.43 Å and 3 Zr at 2.58 to 2.74 Å. At a charge of +1, it has 2 O at 1.81 to 1.91 Å. At a charge of +3, it has 2 O at 1.57 Å, and one Si atom has moved 1.9 Å away from it. At a charge of +4, with one unpaired electron and 75% of the atoms' spin on one Cl and two O, it has 2 O at 1.49 Å, and one Si atom has moved 1.9 Å away from it.", "At a charge of +5 it can rearrange, but the best such structure that was found misses being stable by 0.02 eV where it comes nearest: it has 3 O at 1.45 to 1.64 Å, and one Si atom has moved 1.8 Å away from it.", "The defect's own relaxation in HSE06 gained 0.09 eV at +5, 0.06 eV at +4, 0.04 eV at +3, 0.03 eV at +2, 0.03 eV at +1, 0.02 eV at 0, 0.03 eV at −1, 0.01 eV at −2 and 0.04 eV at −3.", "The following capture's numbers are only for information, and aren't settled, since one of its two states isn't counted as stable. At a charge of 0 the defect can capture an electron from the conduction-band bottom, which frees 4.21 eV. The atoms then rearrange, by 17.4 amu^½ Å in mass-weighted distance, and give 2.16 eV to phonons, so the emission peaks at 2.05 eV. That relaxation includes its change of −0.47 eV from the first supercell to the larger one in r²SCAN, since that cell changed the two charges' energies unequally. Of the first supercell's 2.63 eV, 0.44 eV is the correction for the cell's size, mostly for the ions' polarisation beyond it. The motion and its forces are only those within the cell. An atom moves by 1.5 Å or more, even to the nearest copy of the final structure. Any error in HSE06's gap passes into these energies. So this capture's relaxation probably includes a step from one well to another, which one pair of parabolas doesn't describe, and no phonon energy, Huang–Rhys factor, barrier or width is given. This capture is at the level (0/−1), 2.25 eV above the valence-band top and 4.21 eV below the conduction-band bottom. That isn't among the levels above, since the state at a charge of 0 misses being stable by 0.20 eV where it comes nearest. In that state, with one unpaired electron and 83% of the atoms' spin on one O and one Cl, it has 4 O at 2.09 to 2.52 Å, 1 Si at 2.36 Å and 2 Zr at 2.49 to 2.54 Å, and one O atom has moved 0.9 Å away from it.", "That near the conduction-band bottom, and at so high a charge, (−1/−2) may not lie in the gap at all, given the error of the correction for the cell's size.", "HSE06 often makes so wide a gap too narrow, by a few tenths of an eV or, in the widest, by over 2 eV, so levels may lie further from one edge or both than is given, and one just inside the true gap may be missed."], "on DD-RSH-CAM": ["Our DFT code then relaxed the perfect cell and eleven of the defect's structures in DD-RSH-CAM, on the same lattice. The perfect cell's atoms moved by up to 0.01 Å, which gained 0.12 eV, and the defect's structures were given the same moves beforehand. The valence-band top and the gap of 8.00 eV are DD-RSH-CAM's by our DFT code for the crystal's own cell, whose atoms were relaxed likewise, but on a k-mesh and with its symmetry kept. That narrowed the gap by 0.01 eV. DD-RSH-CAM's share of exact exchange falls from 100% at short range to 26% at long range, which is the inverse of the crystal's electronic permittivity, and is half way between at 0.3 Å. Where a band edge is made of d levels whose shell isn't full, DD-RSH-CAM's gap can be far too wide: by 1 to 3 eV in the monoxides from MnO to NiO (Liu et al., 2020, J. Phys.: Condens. Matter 32, 015502). In our tests it is 0.7 eV too wide in TiO₂, whose shell is empty, and in LiCoO₂, whose cobalt has no moment, it is 6.5 eV where HSE06 gives 4.2.", "A charge of −2 or −3 isn't counted, since in r²SCAN the last carrier at −2 lies on the host, and is repelled by the defect.", "At each structure's end our DFT code searched for a lower electronic state, with the net spin free. The atoms were held in that search, so it can miss a state that is lower only once they have moved. At a charge of −3 the state that counts is that search's, with opposed moments and no net spin, and lies 0.25 eV below the state with no net spin from which the search began, which is part of its gain on relaxing.", "At a charge of +5 the defect was also relaxed from the structure and spin that it has in HSE06, which gave no clearly lower state that it holds tightly. At a charge of −3 the defect was also relaxed from the structure and spin that it has in HSE06, which gave the state that counts, whose gain on relaxing is from there.", "With r²SCAN, VASP also relaxed the states that are stable or nearly so in a larger supercell, of 252 atoms whose images lie 14.5 Å apart, and corrected them likewise. That changed their energies by +0.15 eV at +5, +0.09 eV at +4, +0.11 eV at +3, +0.08 eV at +2, −0.05 eV at +1, −0.08 eV at 0, +0.35 eV at −1, −0.05 eV at −2 and −0.02 eV at −3. DD-RSH-CAM wasn't run in that cell, and its energies at those charges are given the same changes. A still larger cell might move a level by up to as much again, either way. Any other charge takes the change of the nearest one that was repeated.", "As the Fermi level rises through the gap, the defect's charge seems to go from +5 to +4, then +3, then +1, then −1, then −2, then −3. (+5/+4) lies 1.10 eV above the valence-band top and 6.90 eV below the conduction-band bottom. (+4/+3) lies 1.42 eV above the valence-band top and 6.58 eV below the conduction-band bottom. (+3/+1) lies 2.73 eV above the valence-band top and 5.26 eV below the conduction-band bottom. It takes more than one electron at once, but there the charge +2 lies 0.09 eV higher, so near that a negative U isn't shown. (+1/−1) lies 3.42 eV above the valence-band top and 4.58 eV below the conduction-band bottom. It takes more than one electron at once, but there the charge 0 lies 0.07 eV higher, so near that a negative U isn't shown. (−1/−2) isn't settled, and came out 7.51 eV above the valence-band top and 0.49 eV below the conduction-band bottom. (−2/−3) isn't settled, and came out 7.79 eV above the valence-band top and 0.21 eV below the conduction-band bottom.", "Counting from the valence-band top, the study from r²SCAN's energies, in HSE06's gap of 6.4 eV, has (+4/+3) at 0.55 eV; (+3/+1) at 1.55 eV; (+1/−1) at 2.46 eV; (−1/−2) at 6.13 eV. That puts (+4/+3) 5.89 eV, (+3/+1) 4.90 eV, (+1/−1) 3.99 eV and (−1/−2) 0.32 eV below HSE06's conduction-band bottom. Not all of that study's levels are settled.", "At a charge of −1, it has 2 Zr at 2.46 to 2.57 Å, 1 Si at 2.48 Å and 6 O at 2.55 to 2.88 Å, and 2 O atoms have moved 2.1 to 2.4 Å away from it. At a charge of −2, with one unpaired electron and 73% of the atoms' spin on three Zr, it has 1 Si at 2.19 Å, 4 O at 2.42 Å and 3 Zr at 2.57 to 2.74 Å. At a charge of +1, it has 2 O at 1.79 to 1.92 Å. At a charge of −3, it has 2 Si at 2.10 to 2.79 Å, 4 O at 2.38 to 2.48 Å and 3 Zr at 2.61 to 2.88 Å. At a charge of +3, it has 2 O at 1.55 Å, and one Si atom has moved 1.9 Å away from it.", "The defect's own relaxation in DD-RSH-CAM gained 0.82 eV at +5, 0.20 eV at +4, 0.13 eV at +3, 0.08 eV at +2, 0.09 eV at +1, 0.07 eV at 0, 0.12 eV at −1, 0.04 eV at −2 and 0.27 eV at −3.", "The following capture's numbers are only for information, and aren't settled, since one of its two states isn't counted as stable. At a charge of 0 the defect can capture an electron from the conduction-band bottom, which frees 4.65 eV. The atoms then rearrange, by 17.2 amu^½ Å in mass-weighted distance, and give 2.29 eV to phonons, so the emission peaks at 2.36 eV. That relaxation includes its change of −0.47 eV from the first supercell to the larger one in r²SCAN, since that cell changed the two charges' energies unequally. Of the first supercell's 2.76 eV, 0.46 eV is the correction for the cell's size, mostly for the ions' polarisation beyond it. The motion and its forces are only those within the cell. An atom moves by 1.5 Å or more, even to the nearest copy of the final structure. Any error in DD-RSH-CAM's gap passes into these energies. So this capture's relaxation probably includes a step from one well to another, which one pair of parabolas doesn't describe, and no phonon energy, Huang–Rhys factor, barrier or width is given. This capture is at the level (0/−1), 3.35 eV above the valence-band top and 4.65 eV below the conduction-band bottom. That isn't among the levels above, since the state at a charge of 0 misses being stable by 0.07 eV where it comes nearest. In that state, with one unpaired electron and 87% of the atoms' spin on one O and one Cl, it has 4 O at 2.11 to 2.53 Å, 1 Si at 2.37 Å and 2 Zr at 2.49 to 2.53 Å, and one O atom has moved 0.9 Å away from it.", "That near the conduction-band bottom, and at so high a charge, (−2/−3) may not lie in the gap at all, given the error of the correction for the cell's size. At a charge of +5 the correction for the cell's size is 3.3 eV. It takes the charge as a point, and hasn't been tested here at so high a charge, so what rests on that state is less sure than usual. The search stops at a charge of +5, though the defect may have more electrons to lose. So a level may be missing where the Fermi level is low.", "In the study in r²SCAN, the last hole at a charge of +5 is bound hardly more deeply, if at all, than one that traps itself in the perfect crystal, which gains 0.32 eV with its self-interaction avoided. So it may belong or pass to the host, and that charge may not be stable."]}, "run_times": ["HSE06 single point, with a search for lower states, in our DFT code, 2 runs (96 to 97 atoms): 308 to 385 s each on 8 vCPUs (AMD EPYC, Intel Xeon).", "HSE06 relaxation, with a search for lower states, in our DFT code, 13 runs (96 to 97 atoms): 219 to 4,455 s each on 8 vCPUs (AMD EPYC, Intel Xeon).", "HSE06 band edges of the host in our DFT code (12 atoms): 14 s on 16 vCPUs (AMD EPYC).", "HSE06 relaxation of the host's own cell in our DFT code (12 atoms): 37 s on 8 vCPUs (Intel Xeon).", "HSE06 band edges of the host in our DFT code (12 atoms): 145 s on 8 vCPUs (Intel Xeon).", "DD-RSH-CAM single point, with a search for lower states, in our DFT code, 2 runs (96 to 97 atoms): 245 to 680 s each on 8 vCPUs (AMD EPYC).", "DD-RSH-CAM relaxation, with a search for lower states, in our DFT code, 13 runs (96 to 97 atoms): 500 to 6,536 s each on 8 vCPUs (AMD EPYC, Intel Xeon).", "DD-RSH-CAM band edges of the host in our DFT code (12 atoms): 18 s on 16 vCPUs (AMD EPYC).", "DD-RSH-CAM relaxation of the host's own cell in our DFT code (12 atoms): 68 s on 8 vCPUs (AMD EPYC).", "DD-RSH-CAM band edges of the host in our DFT code (12 atoms): 216 s on 8 vCPUs (Intel Xeon).", "HSE06 single point of a reference in our DFT code (2 atoms): 6 s on 8 vCPUs (AMD EPYC).", "r²SCAN single point, with a search for lower states, in our DFT code, 6 runs (96 to 97 atoms): 43 to 133 s each on 8 vCPUs (AMD EPYC).", "r²SCAN single point of a reference in our DFT code (2 atoms): 4 s on 8 vCPUs (AMD EPYC).", "G₀W₀ of the host in our DFT code (12 atoms): 8 s on 16 vCPUs (AMD EPYC).", "G₀W₀ of a doped supercell in our DFT code, 2 runs (97 atoms): 83 to 86 s each on 16 vCPUs (AMD EPYC)."]}